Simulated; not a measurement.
{"property": "capture of carriers at a defect's level", "host": "monoclinic HfO₂", "formula": "HfO2", "space_group": "P2_1/c", "defect": "Ba on a site of Hf next to Ta on a site of Hf", "symbol": "Ba_Hf–Ta_Hf", "level": "(-2/-3)", "series": ["Capture at the levels of Ba_Hf–Ta_Hf in monoclinic HfO₂", "Capture at the (-2/-3) level of Ba_Hf in monoclinic HfO₂, alone and with a neighbouring defect", "Capture at the (-2/-3) level of Ta_Hf in monoclinic HfO₂, alone and with a neighbouring defect"], "method": "Every value is calculated by DFT, and not measured, in our plane-wave PAW DFT code. Each is under its method's name: the screened hybrid HSE06; DD-r²SCAN, which is r²SCAN with a share of 1/ε∞ = 0.22 of unscreened exact exchange; the middle-range hybrid HISS; or plain r²SCAN, whose gap is too narrow. The cell has 144 sites, on r²SCAN's lattice, with one mean-value k-point and smooth cutoffs centred on 510 eV (HSE06 and HISS) and 540 eV (DD-r²SCAN and r²SCAN). Each charge's start came from a search of many sites, shapes and spins in r²SCAN and HSE06, on an earlier build. HSE06 relaxed those starts. To find two states that a downhill path joins, one charge's structure is then given the other charge and relaxed. Each method relaxed both states at those spins, and followed each along the line through the minima, with closed shells kept unpolarised. Lower electronic states were searched for at both minima's structures, and not at the other points. The points take a looser SCF tolerance than the default, which moved a test's energy by under 0.2 meV. Where the carrier leaves its orbital on the defect, the difference of the two curves is extended as a straight line. Levels have Kumagai and Oba's correction (Phys. Rev. B 89, 195205), and count from that method's own band edges. The ions beyond the cell are added, as a second vibration that a point charge displaces, to the relaxation energies, Huang–Rhys factors, light, barriers and cross-sections. Cross-sections follow Alkauskas, Yan and Van de Walle (Phys. Rev. B 90, 075202), on each method's anharmonic curves. All take HSE06's electron–phonon coupling with the bands within 26 meV of the edge, uncorrected for the cell's charge, and a point charge's Sommerfeld factor at HSE06's harmonic mean mass. That analysis is by our own code. There is no spin–orbit coupling, dispersion term, vibrational entropy or narrowing of the gap by vibrations.", "lab_check": {"result": "This kind missed most of the marks that were set before it was compared with measurements. Only its levels passed. The figures are HSE06's, mostly for Si, Ge and GaN, and no gate oxide or silicon nitride was checked.", "levels": "Passed in HSE06 and DD-r²SCAN, and missed in the other two. 55 of 57 were found, and missed by 0.13 eV on average (10% of the gap), and by up to 0.67. DD-r²SCAN's missed by 0.13, HISS's by 0.18 and r²SCAN's by 0.28. Differences within a host missed by 0.14 eV, which is 90% of their mean size, though those over 0.2 eV had the right sign in 93% of pairs. The only three in oxides (Ga₂O₃ and ZnO) were all about 0.4 eV too shallow (34 to 71% of their depth). HSE06's gaps of GaN and AlN are 8% too narrow, and the other hybrids' 5 to 16% too wide. Oxides' gaps may be further off.", "relaxation_energies": "Missed. 20 were too large by 0.17 eV on average (53% of the measured mean), as an offset and not a factor, and the other hybrids' were larger still. In GaN about 0.07 eV of that comes from how the measured ones are defined. Changes within a host were good to 28%, and those over 0.1 eV had the right sign in 96% of pairs. Ten phonon energies were 37% too low, largely as they leave out the ions beyond the cell.", "light": "Missed. All 16 energies were too low, by 0.45 eV on average (17%; DD-r²SCAN's missed by 12% and HISS's by 11%) and by up to 1.3 in ZnO, though changes over 0.2 eV within a host all had the right sign. Ten widths in GaN were within 11% on average, but their order was unreliable.", "cross_sections": "Missed badly. 30 of 44 got a value. The 16 that release under three times their relaxation energy were off by a median factor of 10, and by up to 10⁵. The other 14 were off by a median factor of about 6,000, and by up to 10¹⁰ or more, nearly all too low, as were all 7 at attractive centres.", "barriers": "Missed. The cross-sections' own had a value for only 11, which missed by 0.02 eV on average, or as much as their size. Of the 16 classical barriers on the curves, 8 were under 0.1 eV, and the rest were 0.12 to 2.3 eV. So a high barrier or a small cross-section here doesn't show that the real capture is slow."}, "known_error": "A random sample, of 69 levels of 25 defects, was repeated in HSE06 in a cell about twice as large, at one k-point. In gaps over 2 eV the levels moved by 0.3% of the gap on average, the relaxation energies by 1.5% of their mean and the barriers by 5% of theirs. In narrower gaps those were 1.3%, 7% and 27%, the last mostly in a few cases. Cross-sections typically moved under twofold, but at worst by over 10⁵ (in Ge). By the later, fuller set of those repeats, about one in nine distances between the minima, and one in seven Huang–Rhys factors, moved by 10% or more. Searching 26 crossings in all coordinates changed their barriers by about 20% of their mean, and lowered 5 by over 0.1 eV. In a small cell, VASP's HSE06 repeated 172 sums of the two relaxation energies to 0.3% of their mean in the wider gaps, and to 0.5% in the narrower. In one more it ended in another electronic state, and was 55% higher. A barrier that rests on an extended curve is rough. Searching 61 defects again, with three times the random moves, found a lower state at 7 of their 183 stable charges (4%).", "definitions": "Q is the mass-weighted distance along the straight line from the higher charge's minimum (x = 0) to the lower's (x = 1). A charge's relaxation energy is its energy at the other's structure above its own minimum. Its phonon energy is from the cell's curvature along Q about that minimum, and its Huang–Rhys factor counts the phonons in its relaxation. A barrier on the curves is the least classical energy at which the two states meet, with the carrier at its band's edge. Tunnelling or a crossing off the line can make a real activation energy far lower, and a repulsive centre's field adds to it. Marcus's is (released − λ)²/4λ, for the mean relaxation energy λ, where the two are within twofold. A capture is inverted if it releases more than the final charge's relaxation energy. Light's energies are vertical ones, between the level and that band's edge. They're given where they lie in the gap and both charges keep the carrier on the defect, and don't show that it glows. A width is at half height, for a Gaussian. It takes one vibration along the line for all those in the cell, and so is narrower than they would give wherever soft and stiff ones both take part. A cross-section is for direct capture by many phonons alone, into one final structure, and is the coefficient over √(3kT/m), with the density-of-states mass. It leaves out capture through excited or hydrogen-like states, other vibrations, Auger capture and light, so a real one can be far larger. The carrier is taken to be in its band, though many oxides trap holes by themselves. A host's atom between the sites, with an empty site beside it, has sometimes just swung aside by about 1 Å, with its bonds whole. A small v is a vacancy.", "notes_with_values_in_HSE06_unless_they_name_another_method": ["In this host HSE06 traps a hole with no defect, about 0.11 eV from its band's edge. So a defect binds one only by as much as its level is deeper than that.", "Some of these results are doubtful; see the notes after them."], "band_gap_eV": {"HSE06": 5.72, "DD-r²SCAN": 6.58, "HISS": 6.58, "r²SCAN": 4.59}, "level_above_valence_band_eV": {"HSE06": 5.65, "DD-r²SCAN": 6.08, "HISS": 6.35, "r²SCAN": 4.77}, "distance_between_the_minima_u½Å": {"HSE06": 1.82, "DD-r²SCAN": 1.8, "HISS": 1.74, "r²SCAN": 1.73}, "longest_move_of_an_atom_Å": {"HSE06": 0.09, "DD-r²SCAN": 0.09, "HISS": 0.09, "r²SCAN": 0.09}, "part_of_each_relaxation_energy_from_ions_beyond_the_cell_eV": 0.28, "states": [{"charge": -2, "net_spin_μB": 1, "structure_in_HSE06": "One Ba lies on a 7-fold site of Hf, with 7 O at 2.35 to 2.58 Å. One Ta lies on a 7-fold site of Hf, with 7 O at 1.94 to 2.34 Å. Those two atoms are 3.35 Å apart.", "relaxation_energy_eV": {"HSE06": 0.82, "DD-r²SCAN": 0.88, "HISS": 0.92, "r²SCAN": 0.72}, "phonon_energy_meV": {"HSE06": 37, "DD-r²SCAN": 40, "HISS": 42, "r²SCAN": 35}, "Huang_Rhys_factor": {"HSE06": 18.0, "DD-r²SCAN": 19.0, "HISS": 18.0, "r²SCAN": 16.0}}, {"charge": -3, "net_spin_μB": 2, "structure_in_HSE06": "One Ba lies on a 7-fold site of Hf, with 7 O at 2.32 to 2.59 Å. One Ta lies on a 7-fold site of Hf, with 7 O at 2.01 to 2.33 Å. Those two atoms are 3.37 Å apart.", "relaxation_is_a_rough_one_from_an_extended_curve_in": "HSE06 and r²SCAN", "relaxation_energy_eV": {"HSE06": 0.72, "DD-r²SCAN": 0.79, "HISS": 0.83, "r²SCAN": 0.62}, "phonon_energy_meV": {"HSE06": 35, "DD-r²SCAN": 38, "HISS": 40, "r²SCAN": 31}, "Huang_Rhys_factor": {"HSE06": 16.0, "DD-r²SCAN": 17.0, "HISS": 17.0, "r²SCAN": 14.0}}], "electron_capture": {"reaction": "Ba_Hf–Ta_Hf(-2) + e⁻ → Ba_Hf–Ta_Hf(-3)", "centre": "repulsive", "energy_released_eV": {"HSE06": 0.07, "DD-r²SCAN": 0.5, "HISS": 0.23, "r²SCAN": -0.19}, "barrier_on_the_curves_eV": {"DD-r²SCAN": 0.03}, "Marcus's_barrier_eV": {"HSE06": 0.16, "DD-r²SCAN": 0.03, "HISS": 0.12, "r²SCAN": 0.27}, "absorbed_light_that_frees_the_carrier_eV": {"HSE06": 0.89, "DD-r²SCAN": 1.39, "HISS": 1.15, "r²SCAN": 0.53}, "direct_multiphonon_cross_section_at_300_K_cm²": {"HSE06": 2.5e-21, "DD-r²SCAN": 3.9e-19, "HISS": 1.1e-20, "r²SCAN": 9.9e-24}, "its_range_among_the_hybrids_in_decades": 2.2, "in_HSE06": {"coupling_eV_per_u½Å": 0.027, "coupling_taken_at": "Ba_Hf–Ta_Hf(-3)", "Sommerfeld_factor_at_300_K": 0.00016, "coefficient_at_300_K_cm³_per_s": 2.3e-14, "cross_section_cm²": {"150 K": 1.3e-23, "450 K": 3.2e-20}, "its_activation_energy_near_300_K_eV": 0.18}}, "hole_capture": {"reaction": "Ba_Hf–Ta_Hf(-3) + h⁺ → Ba_Hf–Ta_Hf(-2)", "centre": "attractive", "energy_released_eV": {"HSE06": 5.65, "DD-r²SCAN": 6.08, "HISS": 6.35, "r²SCAN": 4.77}, "barrier_rests_on_an_extended_curve_in": "HSE06, DD-r²SCAN, HISS and r²SCAN", "barrier_on_the_curves_eV": {"HSE06": "over 2.5", "DD-r²SCAN": "over 2.5", "HISS": "over 2.5", "r²SCAN": "over 2.5"}, "Marcus's_barrier_eV": {"HSE06": "over 2.5", "DD-r²SCAN": "over 2.5", "HISS": "over 2.5", "r²SCAN": "over 2.5"}, "emitted_light_eV": {"HSE06": 4.83, "DD-r²SCAN": 5.19, "HISS": 5.43, "r²SCAN": 4.06}, "its_width_at_0_K_eV": {"HSE06": 0.5, "DD-r²SCAN": 0.51, "HISS": 0.53, "r²SCAN": 0.47}, "doubts_on_the_cross_section": "In HSE06 the capture releases over three times its relaxation energy, where one vibration gives far too little, and other routes usually take over. An attractive centre often captures much faster through its hydrogen-like states.", "direct_multiphonon_cross_section_at_300_K_cm²": {"HSE06": "under 1e-24", "DD-r²SCAN": "under 1e-24", "HISS": "under 1e-24", "r²SCAN": "under 1e-24"}, "in_HSE06": {"coupling_eV_per_u½Å": 0.017, "coupling_taken_at": "Ba_Hf–Ta_Hf(-3)", "Sommerfeld_factor_at_300_K": 45.0}}, "agreement_between_methods": {"the_level_lies": {"in the gap's upper half": "HSE06, DD-r²SCAN and HISS", "outside the gap": "r²SCAN"}, "the_lower_barrier_on_the_curves_is": {"the electron's": "HSE06, DD-r²SCAN, HISS and r²SCAN"}, "the_electron's_capture_is": {"not inverted": "HSE06, DD-r²SCAN, HISS and r²SCAN"}, "the_hole's_capture_is": {"inverted": "HSE06, DD-r²SCAN, HISS and r²SCAN"}, "range_of_λ_among_the_hybrids_as_percent_of_its_mean": 12}, "atoms_in_HSE06": {"orbital_that_takes_the_carrier": "By Löwdin's projections at x = 0.5 and one k-point, which can make like atoms differ, it has 58% on Ta1 (mostly d) and 6% on Hf2 (mostly d), and 4% on the half of the atoms that is furthest from the defect.", "bonds_and_near_distances_that_change_most_Å_from_-2_to_-3": ["O3–Ta1 2.054 → 2.152", "O2–Ta1 1.990 → 2.066", "O5–Hf1 2.279 → 2.209", "O1–Ta1 1.938 → 2.005", "Hf3–O4 2.225 → 2.159", "Hf2–O1 1.981 → 1.922"], "columns": "atom | place at x = 0, in Å from the defect's middle | move to x = 1, in Å | moments at x = 0 and 1, in μB | Bader charges likewise", "nearest_atoms": ["Ba1 | -1.22 0.13 -1.14 | 0.01 0.00 0.03 | 0.01 0.02 | 1.54 1.54", "Ta1 | 1.22 -0.13 1.14 | 0.08 0.01 0.00 | 0.68 1.23 | 2.65 2.28", "O1 | 0.94 -0.67 -0.70 | -0.02 -0.07 -0.03 | 0.01 0.03 | -1.32 -1.34", "O2 | -0.44 0.97 1.13 | 0.01 0.04 0.00 | 0.03 0.03 | -1.31 -1.33", "O3 | -0.02 -1.64 1.79 | -0.01 -0.04 0.00 | 0.03 0.05 | -1.36 -1.37", "O4 | 1.81 1.36 2.56 | 0.01 0.06 0.06 | 0.02 0.05 | -1.40 -1.41", "O5 | 2.26 -1.14 2.74 | 0.08 -0.04 0.03 | 0.02 0.05 | -1.40 -1.42", "O6 | 2.26 1.48 -0.05 | 0.00 0.02 -0.01 | 0.02 0.03 | -1.40 -1.41", "O7 | 3.01 -1.29 0.17 | 0.04 0.00 -0.03 | 0.02 0.03 | -1.39 -1.39", "O8 | -0.15 2.15 -1.81 | 0.01 -0.01 -0.01 | 0.00 0.00 | -1.33 -1.33", "O9 | -2.19 -1.38 -2.72 | 0.01 0.00 0.01 | 0.00 0.00 | -1.39 -1.39", "O10 | -2.63 -1.44 0.22 | -0.01 -0.01 0.01 | 0.00 0.00 | -1.39 -1.39", "O11 | -2.57 1.46 -2.87 | 0.00 -0.01 0.01 | 0.00 0.00 | -1.40 -1.40", "O12 | -3.03 1.52 0.06 | -0.01 0.00 0.00 | 0.00 0.00 | -1.40 -1.40", "Hf1 | 3.40 -2.72 1.55 | -0.02 0.02 0.00 | 0.01 0.06 | 2.75 2.73", "Hf2 | 1.66 -2.33 -1.51 | -0.01 0.00 -0.01 | 0.01 0.05 | 2.75 2.71", "Hf3 | 0.70 2.90 3.72 | 0.00 -0.01 0.01 | 0.01 0.01 | 2.76 2.76"]}, "curves_in_HSE06": {"columns": "x | Q in u½Å | the cell's energy in eV above its own minimum, of Ba_Hf–Ta_Hf(-2) | of Ba_Hf–Ta_Hf(-3). Brackets mark a point that the curve leaves out, as one charge's electrons are changing their state there or before it, and a dash one that wasn't obtained.", "points": ["-2.29 | -4.16 | 2.447 | –", "-1.62 | -2.94 | 1.373 | –", "-1.05 | -1.91 | 0.597 | –", "-0.51 | -0.93 | 0.141 | (0.690)", "0.00 | 0.00 | 0.000 | (0.421)", "0.25 | 0.45 | 0.034 | 0.249", "0.50 | 0.91 | 0.135 | 0.114", "0.75 | 1.36 | 0.302 | 0.029", "1.00 | 1.82 | 0.536 | 0.000", "1.55 | 2.82 | 1.281 | 0.148", "2.11 | 3.83 | 2.346 | 0.606", "2.67 | 4.86 | 3.753 | 1.403", "3.27 | 5.94 | (5.534) | 2.602"]}, "host_crystal": {"primitive_cell_Å": ["5.1136 0.0000 -0.0068", "0.0000 5.1816 0.0000", "-0.8647 0.0000 5.2237"], "supercell_matrix": [[-1, 2, -1], [1, 2, 1], [2, -1, -1]], "nearest_image_Å": 12.4, "means_over_directions_in_r²SCAN": {"optical_permittivity": 4.55, "static_permittivity": 17.6, "mean_longitudinal_optical_phonon_meV": 83}, "masses_of_one_band_and_valley_in_HSE06": {"electron": {"density_of_states": 1.6, "harmonic_mean": 1.3}, "hole": {"density_of_states": 3.1, "harmonic_mean": 2.7}}}, "notes_on_the_results": {"notes_with_values_in_HSE06_unless_they_name_another_method": ["In the search for starts Ba_Hf–Ta_Hf(-3) had another spin within 0.1 eV, so its spin is undecided.", "In r²SCAN the search's lowest Ba_Hf–Ta_Hf(-3) had a net spin of 0 μB, but that method's values here are at HSE06's spin.", "In the search for starts this pair at -3 lay above its separated parts at every Fermi level, so there it isn't bound, and would last only while they can't move.", "In r²SCAN the level lies outside the gap, so one of the two charges would give up its carrier to a band."]}, "run_times": ["HSE06 relaxation and search for lower electronic states in our DFT code, 3 runs (144 atoms): 44 to 59 s each on one H100.", "HSE06 in our DFT code: both charges' relaxations, the points of both curves, and the searches for lower electronic states (144 atoms): 320 s on one H100.", "HSE06 relaxation of the perfect supercell, and band edges in the primitive cell, in our DFT code (144 atoms): 19 s on one H200.", "HSE06 electron–phonon couplings with the band edges in our DFT code (144 atoms): 238 s on one H100.", "DD-r²SCAN in our DFT code: both charges' relaxations, the points of both curves, and the searches for lower electronic states (144 atoms): 422 s on one H100.", "DD-r²SCAN relaxation of the perfect supercell, and band edges in the primitive cell, in our DFT code (144 atoms): 17 s on one H200.", "HISS in our DFT code: both charges' relaxations, the points of both curves, and the searches for lower electronic states (144 atoms): 389 s on one H100.", "HISS relaxation of the perfect supercell, and band edges in the primitive cell, in our DFT code (144 atoms): 49 s on one H200.", "r²SCAN in our DFT code: both charges' relaxations, the points of both curves, and the searches for lower electronic states (144 atoms): 1,742 s on 32 vCPUs (AMD EPYC 9755).", "r²SCAN relaxation of the perfect supercell, and band edges in the primitive cell, in our DFT code (144 atoms): 20 s on 32 vCPUs (AMD EPYC)."]}